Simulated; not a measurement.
{"material": "amorphous Al₀.₈Hf₀.₂O₁.₆ on monolayer MoSe₂", "family": "amorphous insulators on monolayer channels", "design": {"channel": "MoSe2", "host": "Al", "guest": "Hf", "share": 0.2, "nitrogen": 0}, "what": "one periodic stack of amorphous Al₀.₈Hf₀.₂O₁.₆ and monolayer MoSe₂, with two interfaces", "formula": "Al44Hf11Mo12H8O92Se24", "method": "A stack is periodic, with one perfect trigonal prismatic sheet of 12 formula units between the two faces of a film of the insulator. The film was melted and quenched alone by the learned potential PET-MAD, with every mass set to 25 u, and four hydrogens on each face, which extra anions balance (two H₂O in an oxide). Restraints kept it within 21 Å, the anions apart, and each hydrogen on an anion near its face. That potential, with D3's dispersion, laid the sheet on the film and set the stack's height. Then r²SCAN+rVV10 relaxed its atoms for up to about eight steps at Γ, and r²SCAN at one other k-point lined up the sheet and the film's middle by the potentials at their atoms. The insulator's edges are medians over 6 cells of the glass alone, which PET-MAD quenched and r²SCAN relaxed. They are from PBE0 with 1/ε∞ of exact exchange, in one snapshot of PET-MAD's zero-point and 300 K vibrations. The sheet is cut from the 2H crystal, as r²SCAN+rVV10 relaxes that. Its edges are the free sheet's in HSE06, each moved as spin–orbit coupling moves r²SCAN's. The code is our DFT code, but for the crystal, the spin–orbit shifts and the glass's ε∞, which are VASP's.", "check_against_measurements": {"summary": "This method failed its check, against 20 barriers for holes by photoemission on MoS₂ and WS₂ of one or more layers. A change of insulator was 1.31 eV off (root mean square), where 0.5 was allowed and predicting no change gives 1.28. The values were 1.0 eV off, and the worst, one each of TiO₂ and ZnO, 2.5 eV. Three changes of channel on silica were 0.95 eV off, against 0.57. Six conduction edges by internal photoemission were from 0.4 eV too low to 1.4 eV too high. These figures are from before hydrogen was tethered to the anions in the melt. The channel's gap, which the barrier for electrons subtracts, is unchecked, as are the density, the permittivity and the bonds.", "properties": {}}, "caveats": ["The barriers rest on the dipoles of the film's faces, which the potential and the assumed amount of hydrogen set, and the standard errors leave that out. The potential feels no long-range field, and nothing keeps a film unpolarised. So a stack's barriers are for the film's middle, between faces whose own can differ by 2 eV. An insulator that is grown on a sheet may meet it quite differently, and its screening of the sheet's gap isn't included.", "A stack has a gap if r²SCAN gives it over 0.3 eV at its one k-point. The others are averaged in, and the mean is unsound if they are the majority.", "By our own rule, a cell is partly crystallised if its cations' strongest Bragg peak is over half a perfect crystal's. Glassy ones have 0.15 to 0.4 of it, and some lie between.", "The hybrid's gaps of these glasses can miss those of real films by about 2 eV either way. Silica's is 9.9 eV against a measured 8.9 (Afanas'ev and Stesmans, 2000).", "The quick quench leaves defects in some films, such as molecules of water, or silicon with under four anions."], "this_stack": {"electron_barrier_ev": 1.946, "hole_barrier_ev": 3.332, "r2scan_gap_at_one_k_point_ev": 2.003}, "mean_of_all_stacks": {"electron_barrier_ev": 2.006, "hole_barrier_ev": 3.273, "percent_with_a_gap": 100.0}, "partly_crystallised": false, "strongest_bragg_peak_of_the_cations": 0.245, "closest_pair_across_without_hydrogen": {"atoms": "Se–O", "angstrom": 3.11}, "hydrogens_on_no_anion": 0, "oxygens_with_two_or_more_hydrogens": 0, "quench_ps": 14.1, "structure_from_learned_potential": {"lattice_angstrom": [[11.46, 0.0, 0.0], [-5.73, 9.924, 0.0], [0.0, 0.0, 25.807]], "sites_fractional": [["Mo", 0.1801, 0.6835, 0.0664], ["Se", 0.8444, 0.3507, 0.0011], ["Se", 0.8436, 0.3488, 0.1295], ["Mo", 0.3444, 0.0165, 0.0646], ["Se", 0.0131, 0.6821, 0.0038], ["Se", 0.0111, 0.6838, 0.1295], ["Mo", 0.1778, 0.184, 0.064], ["Se", 0.8432, 0.8474, 0.0008], ["Se", 0.8442, 0.8513, 0.1283], ["Mo", 0.3436, 0.5161, 0.065], ["Se", 0.0108, 0.1848, 0.0004], ["Se", 0.0106, 0.1824, 0.1286], ["Mo", 0.5105, 0.8511, 0.0645], ["Se", 0.1774, 0.5171, 0.0013], ["Se", 0.1777, 0.5158, 0.13], ["Mo", 0.5106, 0.3495, 0.0649], ["Se", 0.1775, 0.0161, 0.0003], ["Se", 0.1789, 0.0195, 0.1278], ["Mo", 0.6771, 0.6824, 0.065], ["Se", 0.3452, 0.3507, 0.0004], ["Se", 0.3435, 0.3494, 0.1287], ["Mo", 0.8442, 0.0168, 0.0641], ["Se", 0.5106, 0.6831, 0.0007], ["Se", 0.5105, 0.685, 0.1281], ["Mo", 0.6773, 0.1832, 0.0648], ["Se", 0.343, 0.8487, 0.0006], ["Se", 0.3455, 0.8515, 0.1297], ["Mo", 0.8427, 0.515, 0.066], ["Se", 0.511, 0.1834, 0.0005], ["Se", 0.5105, 0.183, 0.1289], ["Mo", 0.0114, 0.8513, 0.065], ["Se", 0.6781, 0.5157, 0.0009], ["Se", 0.6761, 0.5163, 0.1297], ["Mo", 0.0108, 0.3502, 0.0652], ["Se", 0.6773, 0.0169, 0.0002], ["Se", 0.6779, 0.0164, 0.1285], ["O", 0.5747, 0.9835, 0.6448], ["Al", 0.9589, 0.1461, 0.5596], ["Hf", 0.8262, 0.2025, 0.4645], ["Hf", 0.5938, 0.6837, 0.4067], ["O", 0.2795, 0.5482, 0.2918], ["O", 0.7081, 0.8911, 0.394], ["O", 0.8061, 0.0424, 0.5949], ["O", 0.6246, 0.5289, 0.5408], ["Al", 0.892, 0.3121, 0.8118], ["O", 0.9727, 0.9944, 0.8937], ["O", 0.5476, 0.986, 0.3394], ["O", 0.1069, 0.5745, 0.6801], ["Al", 0.2667, 0.0728, 0.8065], ["O", 0.0888, 0.2629, 0.3157], ["O", 0.7073, 0.1994, 0.8069], ["Hf", 0.6732, 0.3753, 0.4209], ["Al", 0.1205, 0.4995, 0.735], ["Al", 0.4654, 0.69, 0.5763], ["Al", 0.283, 0.9979, 0.6939], ["O", 0.9708, 0.6922, 0.796], ["O", 0.8683, 0.3033, 0.6388], ["Al", 0.9412, 0.3963, 0.5848], ["O", 0.0683, 0.4866, 0.3673], ["O", 0.3372, 0.8792, 0.4251], ["O", 0.9461, 0.3825, 0.7492], ["O", 0.613, 0.7897, 0.2917], ["Al", 0.6935, 0.9421, 0.3275], ["O", 0.19, 0.6377, 0.7815], ["O", 0.7546, 0.7733, 0.4648], ["O", 0.6148, 0.453, 0.642], ["O", 0.5481, 0.2877, 0.4821], ["O", 0.6426, 0.6579, 0.7381], ["O", 0.4161, 0.2938, 0.5727], ["Al", 0.8631, 0.5459, 0.8383], ["O", 0.3521, 0.5217, 0.5514], ["O", 0.6925, 0.2007, 0.414], ["Al", 0.185, 0.6888, 0.6325], ["Hf", 0.5874, 0.5703, 0.8065], ["O", 0.1341, 0.9886, 0.6552], ["Al", 0.7484, 0.0215, 0.6593], ["Al", 0.3952, 0.8522, 0.3649], ["O", 0.3534, 0.7122, 0.6201], ["O", 0.4659, 0.5773, 0.4588], ["O", 0.4567, 0.77, 0.7279], ["Al", 0.4443, 0.299, 0.6417], ["Al", 0.8187, 0.2954, 0.7015], ["O", 0.4293, 0.0124, 0.5609], ["Al", 0.7434, 0.0764, 0.7812], ["O", 0.6848, 0.5327, 0.2826], ["Al", 0.4607, 0.1773, 0.5361], ["O", 0.8797, 0.032, 0.5028], ["Al", 0.9968, 0.8288, 0.6318], ["O", 0.3001, 0.2738, 0.6788], ["Al", 0.1706, 0.7842, 0.7977], ["Al", 0.7459, 0.711, 0.5327], ["O", 0.9173, 0.1652, 0.8041], ["O", 0.5381, 0.6467, 0.6281], ["O", 0.8747, 0.4151, 0.4555], ["O", 0.3803, 0.7507, 0.5247], ["O", 0.4616, 0.3802, 0.7704], ["O", 0.536, 0.5632, 0.3438], ["Al", 0.6777, 0.6849, 0.2627], ["O", 0.1377, 0.7, 0.5018], ["O", 0.4862, 0.3378, 0.3948], ["O", 0.1048, 0.8929, 0.2376], ["O", 0.6696, 0.0591, 0.5012], ["Al", 0.9959, 0.6494, 0.546], ["O", 0.223, 0.4286, 0.7461], ["O", 0.6131, 0.2493, 0.5804], ["Al", 0.5251, 0.0927, 0.6162], ["O", 0.1215, 0.0333, 0.3185], ["O", 0.0011, 0.784, 0.3216], ["Hf", 0.9434, 0.8414, 0.8544], ["O", 0.257, 0.3881, 0.3824], ["O", 0.1591, 0.9149, 0.8393], ["O", 0.4173, 0.1662, 0.8455], ["O", 0.938, 0.2816, 0.5352], ["O", 0.9737, 0.9015, 0.4182], ["O", 0.6752, 0.3072, 0.7173], ["Hf", 0.6934, 0.6642, 0.6592], ["O", 0.0291, 0.7147, 0.4154], ["O", 0.4014, 0.3074, 0.2937], ["O", 0.7403, 0.5758, 0.4133], ["Al", 0.7155, 0.9603, 0.5369], ["O", 0.1915, 0.1721, 0.7853], ["O", 0.6536, 0.3192, 0.3399], ["O", 0.8366, 0.7924, 0.2428], ["Hf", 0.2484, 0.2253, 0.3389], ["O", 0.9025, 0.7447, 0.6878], ["O", 0.8968, 0.6994, 0.5095], ["O", 0.8747, 0.9797, 0.3144], ["Al", 0.1304, 0.1463, 0.6552], ["Al", 0.2943, 0.3269, 0.7456], ["O", 0.4548, 0.6302, 0.8161], ["O", 0.0158, 0.126, 0.703], ["Al", 0.9679, 0.901, 0.2841], ["O", 0.2588, 0.1126, 0.3982], ["O", 0.6654, 0.9102, 0.7923], ["O", 0.9169, 0.1347, 0.4111], ["O", 0.7208, 0.8666, 0.6832], ["Al", 0.9838, 0.8084, 0.7452], ["O", 0.9138, 0.6622, 0.893], ["O", 0.6321, 0.788, 0.5457], ["Al", 0.6588, 0.1648, 0.3471], ["O", 0.7839, 0.1369, 0.3205], ["Al", 0.5523, 0.4091, 0.3274], ["Hf", 0.57, 0.2691, 0.7793], ["O", 0.1055, 0.5436, 0.5754], ["O", 0.8332, 0.7634, 0.5978], ["Al", 0.376, 0.2174, 0.4466], ["Al", 0.9333, 0.1428, 0.3397], ["O", 0.1196, 0.6494, 0.2458], ["O", 0.2992, 0.8634, 0.6676], ["O", 0.3508, 0.8406, 0.8185], ["O", 0.4239, 0.1355, 0.6544], ["O", 0.1862, 0.5004, 0.4676], ["O", 0.3255, 0.3256, 0.4799], ["O", 0.3799, 0.0987, 0.7534], ["O", 0.4383, 0.7209, 0.3685], ["O", 0.3279, 0.0733, 0.4906], ["O", 0.6897, 0.4527, 0.8186], ["Al", 0.3019, 0.447, 0.4451], ["Al", 0.8582, 0.9561, 0.4359], ["Al", 0.3678, 0.7036, 0.7889], ["Al", 0.1268, 0.779, 0.2805], ["O", 0.1597, 0.8771, 0.7421], ["O", 0.75, 0.7107, 0.8423], ["Al", 0.679, 0.4284, 0.5805], ["O", 0.5054, 0.5868, 0.2419], ["O", 0.9261, 0.4416, 0.8522], ["O", 0.8557, 0.4901, 0.5695], ["O", 0.0793, 0.7517, 0.601], ["Hf", 0.0551, 0.5589, 0.4321], ["O", 0.0953, 0.1749, 0.5934], ["Al", 0.4492, 0.6379, 0.3064], ["Al", 0.4355, 0.432, 0.5317], ["Hf", 0.3218, 0.8821, 0.5], ["O", 0.9541, 0.9243, 0.7814], ["Al", 0.8843, 0.7236, 0.4412], ["Al", 0.0147, 0.1032, 0.7693], ["O", 0.2532, 0.8475, 0.3307], ["Al", 0.6259, 0.8056, 0.7404], ["Al", 0.4321, 0.8316, 0.6689], ["O", 0.7642, 0.1196, 0.7144], ["Al", 0.1696, 0.4369, 0.3359], ["Hf", 0.1338, 0.9074, 0.3774], ["Al", 0.2378, 0.5813, 0.5291], ["H", 0.1739, 0.6107, 0.2572], ["H", 0.7695, 0.535, 0.2798], ["H", 0.4623, 0.4907, 0.2366], ["H", 0.0652, 0.8495, 0.2052], ["H", 0.969, 0.652, 0.9189], ["H", 0.9732, 0.0644, 0.9142], ["H", 0.4149, 0.9241, 0.8343], ["H", 0.4203, 0.1779, 0.8824]]}, "structure_after_r2scan": {"lattice_angstrom": [[11.46, 0.0, 0.0], [-5.73, 9.924, 0.0], [0.0, 0.0, 25.807]], "sites_fractional": [["Mo", 0.2548, 0.7228, 0.0653], ["Se", 0.9203, 0.3904, 0.0008], ["Se", 0.9199, 0.3895, 0.1301], ["Mo", 0.4199, 0.0564, 0.065], ["Se", 0.0874, 0.7221, 0.0015], ["Se", 0.0874, 0.7231, 0.1289], ["Mo", 0.2534, 0.2233, 0.0649], ["Se", 0.9182, 0.8872, 0.0016], ["Se", 0.9211, 0.8912, 0.1294], ["Mo", 0.42, 0.5568, 0.0656], ["Se", 0.0869, 0.2242, 0.0006], ["Se", 0.0867, 0.223, 0.1295], ["Mo", 0.5874, 0.8908, 0.0649], ["Se", 0.254, 0.5564, 0.0009], ["Se", 0.2536, 0.5567, 0.1304], ["Mo", 0.5862, 0.3894, 0.066], ["Se", 0.2539, 0.0573, 0.0002], ["Se", 0.2541, 0.0575, 0.1293], ["Mo", 0.753, 0.7225, 0.0661], ["Se", 0.4209, 0.3907, 0.0011], ["Se", 0.4188, 0.3892, 0.1299], ["Mo", 0.9204, 0.0568, 0.0647], ["Se", 0.5874, 0.723, 0.0011], ["Se", 0.5867, 0.7249, 0.1297], ["Mo", 0.754, 0.2235, 0.0651], ["Se", 0.4203, 0.8897, 0.0006], ["Se", 0.4207, 0.8903, 0.1297], ["Mo", 0.9188, 0.5554, 0.0657], ["Se", 0.5869, 0.2239, 0.0009], ["Se", 0.5867, 0.2221, 0.1298], ["Mo", 0.0875, 0.8908, 0.0648], ["Se", 0.7513, 0.5552, 0.0019], ["Se", 0.753, 0.5561, 0.1308], ["Mo", 0.087, 0.3906, 0.0655], ["Se", 0.7537, 0.0572, 0.0004], ["Se", 0.7543, 0.0568, 0.1295], ["O", 0.5564, 0.9718, 0.6449], ["Al", 0.9398, 0.136, 0.5597], ["Hf", 0.8066, 0.1916, 0.4644], ["Hf", 0.5758, 0.6729, 0.4064], ["O", 0.2608, 0.5375, 0.2915], ["O", 0.6883, 0.881, 0.3944], ["O", 0.787, 0.0322, 0.595], ["O", 0.6058, 0.5192, 0.5413], ["Al", 0.876, 0.3044, 0.8121], ["O", 0.9513, 0.9942, 0.8886], ["O", 0.5282, 0.976, 0.3397], ["O", 0.0884, 0.5636, 0.6799], ["Al", 0.2528, 0.0655, 0.807], ["O", 0.0699, 0.2534, 0.3157], ["O", 0.6913, 0.1906, 0.807], ["Hf", 0.6545, 0.3657, 0.4207], ["Al", 0.1037, 0.4899, 0.7347], ["Al", 0.4482, 0.68, 0.5771], ["Al", 0.2666, 0.9878, 0.6943], ["O", 0.9562, 0.6835, 0.7961], ["O", 0.8523, 0.2939, 0.6387], ["Al", 0.9233, 0.3867, 0.5845], ["O", 0.0515, 0.4777, 0.368], ["O", 0.3199, 0.8654, 0.4254], ["O", 0.9294, 0.3731, 0.7493], ["O", 0.5949, 0.7801, 0.2921], ["Al", 0.6744, 0.9325, 0.328], ["O", 0.1741, 0.6287, 0.781], ["O", 0.7359, 0.7639, 0.4654], ["O", 0.5964, 0.4422, 0.6418], ["O", 0.5314, 0.2803, 0.4824], ["O", 0.6278, 0.6483, 0.7389], ["O", 0.399, 0.2828, 0.5727], ["Al", 0.848, 0.5406, 0.8396], ["O", 0.335, 0.5113, 0.5523], ["O", 0.6732, 0.1911, 0.4138], ["Al", 0.1667, 0.679, 0.6325], ["Hf", 0.5714, 0.5598, 0.807], ["O", 0.1166, 0.9786, 0.6558], ["Al", 0.7301, 0.011, 0.6595], ["Al", 0.3754, 0.841, 0.3645], ["O", 0.3339, 0.6999, 0.6206], ["O", 0.4477, 0.5682, 0.4586], ["O", 0.4412, 0.7602, 0.7285], ["Al", 0.4269, 0.2877, 0.6418], ["Al", 0.8022, 0.2867, 0.7013], ["O", 0.4092, 0.0012, 0.5615], ["Al", 0.7279, 0.0677, 0.7813], ["O", 0.6668, 0.5257, 0.2824], ["Al", 0.4433, 0.166, 0.5356], ["O", 0.8596, 0.0226, 0.5027], ["Al", 0.9786, 0.8192, 0.632], ["O", 0.2833, 0.2638, 0.6789], ["Al", 0.1552, 0.7752, 0.7979], ["Al", 0.7271, 0.7009, 0.5329], ["O", 0.9019, 0.1572, 0.8043], ["O", 0.5215, 0.6398, 0.6296], ["O", 0.8567, 0.4061, 0.4552], ["O", 0.3625, 0.7403, 0.5254], ["O", 0.446, 0.3722, 0.7702], ["O", 0.515, 0.5508, 0.3441], ["Al", 0.6604, 0.6782, 0.2617], ["O", 0.1189, 0.6927, 0.5017], ["O", 0.4666, 0.326, 0.3945], ["O", 0.0896, 0.8883, 0.238], ["O", 0.6492, 0.0489, 0.5011], ["Al", 0.9774, 0.6398, 0.546], ["O", 0.2076, 0.4204, 0.7459], ["O", 0.5952, 0.238, 0.5804], ["Al", 0.5069, 0.0813, 0.6163], ["O", 0.102, 0.0253, 0.3183], ["O", 0.9809, 0.7762, 0.3209], ["Hf", 0.9294, 0.835, 0.8541], ["O", 0.2386, 0.3788, 0.3825], ["O", 0.1445, 0.9078, 0.8395], ["O", 0.4029, 0.1599, 0.8457], ["O", 0.9194, 0.2716, 0.5351], ["O", 0.9536, 0.8914, 0.4183], ["O", 0.6594, 0.2995, 0.7174], ["Hf", 0.6762, 0.6536, 0.6597], ["O", 0.0092, 0.7044, 0.4149], ["O", 0.3825, 0.2976, 0.2933], ["O", 0.7199, 0.567, 0.4129], ["Al", 0.6952, 0.9503, 0.5371], ["O", 0.1766, 0.1641, 0.7857], ["O", 0.6347, 0.3101, 0.3398], ["O", 0.8182, 0.7869, 0.2407], ["Hf", 0.2304, 0.2164, 0.3388], ["O", 0.8857, 0.7341, 0.688], ["O", 0.8779, 0.6892, 0.5095], ["O", 0.8553, 0.9695, 0.3146], ["Al", 0.1132, 0.1366, 0.6553], ["Al", 0.2785, 0.3183, 0.7455], ["O", 0.4409, 0.622, 0.8162], ["O", 0.0011, 0.1189, 0.7037], ["Al", 0.9489, 0.8934, 0.283], ["O", 0.2382, 0.1028, 0.3983], ["O", 0.6517, 0.9016, 0.7929], ["O", 0.8981, 0.1249, 0.4112], ["O", 0.7057, 0.8579, 0.684], ["Al", 0.9684, 0.7985, 0.7451], ["O", 0.9101, 0.6605, 0.8941], ["O", 0.6139, 0.7779, 0.5462], ["Al", 0.6392, 0.155, 0.3469], ["O", 0.7652, 0.1272, 0.3212], ["Al", 0.5339, 0.3999, 0.3269], ["Hf", 0.5555, 0.261, 0.7795], ["O", 0.0871, 0.5344, 0.5749], ["O", 0.8149, 0.7538, 0.5981], ["Al", 0.3575, 0.2079, 0.4463], ["Al", 0.9148, 0.1325, 0.3397], ["O", 0.0993, 0.64, 0.2463], ["O", 0.2819, 0.8527, 0.6679], ["O", 0.3344, 0.8298, 0.8192], ["O", 0.4064, 0.1245, 0.6546], ["O", 0.1686, 0.4915, 0.4681], ["O", 0.3077, 0.3165, 0.4799], ["O", 0.3646, 0.0903, 0.7535], ["O", 0.4191, 0.7102, 0.368], ["O", 0.3125, 0.0637, 0.4894], ["O", 0.6746, 0.4442, 0.8191], ["Al", 0.2838, 0.4379, 0.445], ["Al", 0.8379, 0.9456, 0.4361], ["Al", 0.3513, 0.6932, 0.7892], ["Al", 0.1073, 0.771, 0.2803], ["O", 0.1443, 0.8678, 0.7425], ["O", 0.7394, 0.6987, 0.8423], ["Al", 0.6603, 0.4172, 0.58], ["O", 0.4875, 0.579, 0.2415], ["O", 0.9091, 0.4338, 0.8526], ["O", 0.8371, 0.4799, 0.5694], ["O", 0.0601, 0.7411, 0.6014], ["Hf", 0.0375, 0.5504, 0.4325], ["O", 0.0759, 0.1625, 0.5934], ["Al", 0.4307, 0.627, 0.3062], ["Al", 0.4174, 0.421, 0.532], ["Hf", 0.304, 0.871, 0.4999], ["O", 0.9383, 0.9149, 0.7805], ["Al", 0.8652, 0.7137, 0.4412], ["Al", 0.9994, 0.0943, 0.7697], ["O", 0.2335, 0.8384, 0.3308], ["Al", 0.6108, 0.7961, 0.7411], ["Al", 0.4143, 0.8195, 0.6693], ["O", 0.7464, 0.1105, 0.7144], ["Al", 0.1512, 0.4272, 0.3359], ["Hf", 0.1132, 0.899, 0.3769], ["Al", 0.2208, 0.5708, 0.5296], ["H", 0.1537, 0.6013, 0.2576], ["H", 0.7512, 0.5272, 0.2789], ["H", 0.4447, 0.4833, 0.2354], ["H", 0.0601, 0.8546, 0.2036], ["H", 0.9736, 0.656, 0.9176], ["H", 0.9007, 0.0392, 0.8944], ["H", 0.3991, 0.9104, 0.8366], ["H", 0.4087, 0.1737, 0.8825]]}, "definitions": "The barrier for holes is the channel's valence edge less the insulator's, and that for electrons is the insulator's conduction edge less the channel's. By our own rule, the glass's valence edge passes over one filled level for every 20 anions, which in oxides usually puts it 0.2 to 0.7 eV under the highest, and with nitrogen can put it further. Its conduction edge passes over up to as many empty levels that are spread over fewer than ten atoms.", "run_times": ["r²SCAN and HSE06 on the channel in our DFT code, 2 runs (3 to 12 atoms): 10 to 58 s each on 16 vCPUs (AMD EPYC).", "melt, quench and vibrations of the glass with PET-MAD, 6 runs (117 atoms): 940 to 1,363 s each on 4 vCPUs (Intel Xeon).", "r²SCAN relaxation of the glass in our DFT code, 6 runs (117 atoms): 84 to 136 s each on 16 vCPUs (AMD EPYC).", "levels of the glass in our DFT code, once with HSE06 and twice with dielectric-dependent PBE0, 6 runs (117 atoms): 218 to 411 s each on 16 vCPUs (AMD EPYC).", "melt and quench of the film with PET-MAD, 16 runs (155 atoms): 2,540 to 5,944 s each on 4 vCPUs (AMD EPYC).", "relaxation of the sheet on the film with PET-MAD and D3, 16 runs (191 atoms): 430 to 1,486 s each on 4 vCPUs (AMD EPYC, Intel Xeon).", "r²SCAN+rVV10 relaxation of the stack in our DFT code, 16 runs (191 atoms): 97 to 291 s each on 16 vCPUs (AMD EPYC)."]}